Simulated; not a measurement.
{"material": "amorphous Si₅₂B₄₈ oxide", "family": "silicate glasses and oxynitrides", "design": {"base": "Si", "second": "B", "second_percent": 48, "third": null, "third_percent": 0, "fourth": null, "fourth_percent": 0, "nitrogen": 0}, "nominal_atomic_percent": {"B": 17.39, "O": 63.77, "Si": 18.84}, "method": "The learned potential PET-MAD-S 1.6 cooled 6 melts of about 101 atoms (starting temperature 4300 to 4500 K) at 120 K/ps, with its pressure corrected to DFT's, to 45% of their starting temperature, and then to 300 K in a few ps. r²SCAN+rVV10 then relaxed each glass's atoms and volume at 0 K. Springs kept the hot anions from pairing. So fast a quench leaves more disorder than a real glass has, and the composition may really crystallise or unmix. VASP then calculated the cells in r²SCAN+rVV10 at one k-point, without spin. A cell counts as relaxed if no force is over 0.15 eV/Å. A learned potential proposes how the ions follow a strain or a field, and directions in which it slides are pinned. That can leave one cell's modulus a fifth too high. The moduli are Voigt's averages, an upper bound. Neighbours are counted within 1.32 times the cation's usual distance to its three nearest anions, and their means are over the cations. The mean bond length averages each kind of bond's median. The formation energy is from the elements' crystals and molecules, whose runs had their own cutoff and k-meshes, with no correction. The electrons' responses are plain r²SCAN's. The spectrum is of independent electrons on a finer mesh, with the empty bands raised by HSE06's shift. Tauc's line is fitted where α is 30,000 to 200,000 per cm, and no gap is given where it ends well below the cells' lowest transitions. The index is at 633 nm, from ε∞ in a finite field, with that spectrum's dispersion.", "check_against_measurements": {"summary": "Against measurements on dense films and bulk glasses of oxides and oxynitrides, this method's mean error, and its root-mean-square error in a change, were: density 1% low and 5% (45 cases); Young's modulus 18% low and 21% (29 cases); index 1% high and 3% (34 cases); dielectric constant κ 3% low and 37% (76 cases); Tauc gap 13% low and 23% (31 cases, and 1 with no value). Over amorphous materials of all sorts, they were 1% high and 2% for 50 bond lengths, and 1% high and 13% for 53 coordination numbers. No formation energy or thermal conductivity was compared.", "properties": {"density": {"bar": "met", "least_change_taken_as_resolved": "12%"}, "Young's modulus": {"bar": "missed, with an error in a change of 21% (23% among films), against a bar of 11% and 64% for predicting no change", "least_change_taken_as_resolved": "26%"}, "refractive index": {"bar": "missed, with an error in a change of 4.1% among films, against a bar of 3.5% and 19% for predicting no change", "least_change_taken_as_resolved": "7%"}, "dielectric constant κ": {"bar": "missed, with an error in a change of 37% (45% among films), against a bar of 15% and 90% for predicting no change", "least_change_taken_as_resolved": "57%"}, "Tauc gap": {"bar": "missed, with an error in a change of 23%, against a bar of 9% and 39% for predicting no change", "least_change_taken_as_resolved": "26%"}, "mean bond length": {"bar": "missed, with an error in a change of 2.7% among films, against a bar of 2% and 22% for predicting no change", "least_change_taken_as_resolved": "4%"}, "mean coordination number": {"bar": "missed, with an error in a change of 13% (15% among films), against a bar of 10% and 69% for predicting no change", "least_change_taken_as_resolved": "17%"}}}, "density_g_per_cm3": {"mean": 2.037, "standard_error": 0.045, "cells": 6}, "youngs_modulus_gpa": {"mean": 37.415, "standard_error": 3.311, "cells": 6}, "refractive_index": {"mean": 1.464, "standard_error": 0.013, "cells": 4}, "static_dielectric_constant": {"mean": 3.611, "standard_error": 0.143, "cells": 4}, "tauc_gap_ev": {"mean": 8.289, "standard_error": 0.161, "cells": 4}, "mean_coordination": {"mean": 3.509, "standard_error": 0.005, "cells": 6}, "mean_bond_length_angstrom": {"mean": 1.517, "standard_error": 0.001, "cells": 6}, "formation_energy_ev_per_atom": {"mean": -2.76, "standard_error": 0.005, "cells": 6}, "reuss_lower_bound_on_youngs_modulus_gpa": 26.567, "neighbours": {"B": {"O": {"number": 2.981, "median_distance_angstrom": 1.367}}, "O": {"B": {"number": 0.817, "median_distance_angstrom": 1.367}, "Si": {"number": 1.178, "median_distance_angstrom": 1.621}}, "Si": {"O": {"number": 4.0, "median_distance_angstrom": 1.621}}}, "spectrum": {"note": "Near and below the gap it includes the defect states that so fast a quench leaves.", "photon_energy_ev": [7.3, 7.8, 8.3, 8.8, 9.3, 9.8, 10.3, 10.8, 11.3], "epsilon_2": [0.0, 0.005, 0.049, 0.149, 0.565, 1.172, 1.598, 1.66, 1.757]}, "notes_on_the_results": {"remarks": ["HSE06's highest filled and lowest empty levels at Γ, which may be a defect's, lie 6.94, 7.44, 7.48, 7.39 eV apart in the cells. It puts the six levels on each side of the gap 1.15 eV further apart, on average, than r²SCAN does.", "Tauc's line is fitted to the cells' mean r²SCAN spectrum of independent electrons, raised by that much, where α is 30,000 to 200,000 cm⁻¹. α first reaches 10,000 cm⁻¹ at 8.30 eV and 100,000 cm⁻¹ at 9.15 eV.", "The cells' own indices are 1.479, 1.455, 1.490, 1.430, and those cells' mean density is 2.069 g/cm³."]}, "run_times": ["melt and quench on the learned potential PET-MAD-S 1.6, 6 runs (97 to 102 atoms): 4,270 to 4,907 s each on 4 vCPUs (AMD EPYC).", "r²SCAN+rVV10 relaxation in VASP, 6 runs (97 to 102 atoms): 249 to 910 s each on 16 vCPUs (AMD EPYC, Intel Xeon).", "r²SCAN response to a field in VASP, 4 runs (97 to 102 atoms): 766 to 1,856 s each on 16 vCPUs (AMD EPYC, Intel Xeon).", "r²SCAN response to a field in VASP (again, by damped steps, as the Born charges had missed their sum rule), 2 runs (102 atoms): 1,504 to 1,667 s each on 16 vCPUs (AMD EPYC).", "r²SCAN+rVV10 force constants in VASP, 4 runs (97 to 102 atoms): 583 to 870 s each on 16 vCPUs (AMD EPYC).", "r²SCAN+rVV10 elastic constants in VASP, 6 runs (97 to 102 atoms): 715 to 1,002 s each on 16 vCPUs (AMD EPYC, Intel Xeon).", "HSE06 levels in VASP, 4 runs (97 to 102 atoms): 106 to 145 s each on 16 vCPUs (AMD EPYC, Intel Xeon).", "r²SCAN optical spectrum in VASP, 4 runs (97 to 102 atoms): 381 to 402 s each on 16 vCPUs (AMD EPYC, Intel Xeon)."]}